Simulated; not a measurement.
{"formula": "Sc13Hf3", "space_group": "Amm2", "property": "electric field gradients and quadrupole couplings", "method": {"name": "r²SCAN", "program": "dft", "known_error": "In our tests on 74 crystals, none a known magnet or with a U, 83 quadrupole couplings lay typically 10% from the measured ones, but small ones can be far off, and in four salts with nearly degenerate d orbitals Fe's Mössbauer splittings were mostly 1.6 to 3 times too large."}, "notes": ["The gradients are for atoms at rest. Vzz is the tensor's principal value of largest size. A coupling is the size of eQVzz/h, for the isotope's tabulated quadrupole moment Q (Stone, IAEA, INDC(NDS)-0833, 2021). A site's number counts its element's sites in the structure's order.", "Spin–orbit coupling is left out, which can move the gradients at and beside Hf. In our tests it moved some heavy elements' by next to nothing, and Bi's in Bi₂Se₃ by over half.", "The gradients are those of the magnetic state, whose order, uneven filling of the orbitals or slight distortion can give a site a gradient or an asymmetry that the structure's symmetry forbids. Where it makes a site's atoms differ, the largest is given. An NQR line leaves out the hyperfine field of that order, which would split it.", "The remaining notes are on the crystal's structure and ground state.", "r²SCAN can give a metal moments that are too large, or that the real one lacks, and can choose the wrong order."], "caution": "Some of these results are doubtful; see the notes after them.", "structure": {"cell": {"a": 6.553, "b": 10.46, "c": 11.329}, "sites": [["Sc", "2a", 0, 0, -0.0008], ["Sc", "2a", 0, 0, 0.4956], ["Sc", "2b", 0.5, 0, 0], ["Sc", "4c", 0.2518, 0, 0.7461], ["Sc", "4d", 0, 0.2408, 0.1666], ["Sc", "4e", 0.5, 0.2443, 0.1635], ["Sc", "8f", 0.253, 0.2417, 0.4138], ["Hf", "2b", 0.5, 0, 0.4953], ["Hf", "4c", 0.2531, 0, 0.2487]], "relaxed_in": "r²SCAN", "starting_structure": "a calculated one from the Alexandria database"}, "values": {"sites": {"Sc1": {"Vzz_1e21_V_per_m2": -1.57, "asymmetry": 0.32, "Vzz_axis": "along c", "isotope": "45Sc", "quadrupole_coupling_size_MHz": 8.35, "highest_NQR_line_MHz": 1.77}, "Sc2": {"Vzz_1e21_V_per_m2": -2.61, "asymmetry": 0.82, "Vzz_axis": "along a (towards a neighbouring Hf)", "isotope": "45Sc", "quadrupole_coupling_size_MHz": 13.9, "highest_NQR_line_MHz": 2.76}, "Sc3": {"Vzz_1e21_V_per_m2": -1.7, "asymmetry": 0.04, "Vzz_axis": "along c", "isotope": "45Sc", "quadrupole_coupling_size_MHz": 9.04, "highest_NQR_line_MHz": 1.94}, "Sc4": {"Vzz_1e21_V_per_m2": -0.32, "asymmetry": 0.21, "Vzz_axis": "at 40° to its shortest bond (to Sc)", "isotope": "45Sc", "quadrupole_coupling_size_MHz": 1.72, "highest_NQR_line_MHz": 0.367}, "Sc5": {"Vzz_1e21_V_per_m2": 0.78, "asymmetry": 0.05, "Vzz_axis": "towards a neighbouring Sc", "isotope": "45Sc", "quadrupole_coupling_size_MHz": 4.12, "highest_NQR_line_MHz": 0.883}, "Sc6": {"Vzz_1e21_V_per_m2": -1.08, "asymmetry": 0.92, "Vzz_axis": "towards a neighbouring Hf", "isotope": "45Sc", "quadrupole_coupling_size_MHz": 5.72, "highest_NQR_line_MHz": 1.12}, "Sc7": {"Vzz_1e21_V_per_m2": 0.63, "asymmetry": 0.2, "Vzz_axis": "towards a neighbouring Sc", "isotope": "45Sc", "quadrupole_coupling_size_MHz": 3.33, "highest_NQR_line_MHz": 0.712}, "Hf1": {"Vzz_1e21_V_per_m2": 8.28, "asymmetry": 0.78, "isotope": "177Hf", "quadrupole_coupling_size_MHz": 675, "highest_NQR_line_MHz": 135}, "Hf2": {"Vzz_1e21_V_per_m2": 14.9, "asymmetry": 0.45, "isotope": "177Hf", "quadrupole_coupling_size_MHz": 1211, "highest_NQR_line_MHz": 254}}}, "ground_state": {"method": "r²SCAN", "program": "dft", "energy_above_hull_meV_per_atom": 15, "magnetic_order": "ferromagnetic"}, "notes_on_the_results": {"notes": ["At Hf1 and Hf2, a coarser mesh of k-points may change the gradient by up to a quarter, or by 0.04 × 10²¹ V/m² where it is small.", "Where the asymmetry is near 1, Vzz's sign and axis say little."]}, "run_times": {"this_property": ["r²SCAN single point with electric field gradients, 2 runs (16 atoms, spin-polarised): 2.1 min (250 k-points) and 3.1 min (480 k-points) on 16 vCPUs (AMD EPYC)."]}}